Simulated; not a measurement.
{"formula": "Cu3TaTeSe2S", "space_group": "Cm", "property": "Bader charges", "method": {"name": "r²SCAN, with Bader's analysis of the density", "program": "our DFT code", "known_error": "In our tests on over 100 crystals, our DFT code's and VASP's mean charges of an element differed by 0.01 e in the median, and by about 0.3 e at most, in perchlorates, where our DFT code's match a calculation with all the electrons."}, "notes": ["A Bader charge is not an oxidation state: in a salt it's usually smaller, and in an alloy it also counts how the atoms share the space.", "Our own script averages the atoms' charges, and gives any maximum of the density on a bond between two like atoms of a non-metal or metalloid to those atoms.", "The values leave out spin–orbit coupling.", "The remaining notes are on the crystal's structure and ground state.", "r²SCAN puts Cu's and Ag's filled d levels too high, so such a compound's gap is typically 0.6 to 1.1 eV too narrow, and can close."], "values": {"mean_charges_e": {"Cu": 0.34, "Ta": 1.65, "Te": -0.41, "Se": -0.7, "S": -0.85}, "mean_basin_volumes_Å3": {"Cu": 15.1, "Ta": 14.5, "Te": 36.7, "Se": 30.6, "S": 27.1}}, "structure": {"cell": {"a": 8.033, "b": 8.074, "c": 5.712, "beta": 92.48}, "sites": [["Cu", "2a", 0, 0, 0], ["Cu", "4b", 0.2443, 0.2432, 0.4933], ["Ta", "2a", 0.992, 0, 0.4983], ["Te", "2a", 0.7204, 0, 0.2189], ["Se", "4b", 0.4995, 0.2533, 0.7441], ["S", "2a", 0.2235, 0, 0.2729]], "relaxed_in": "r²SCAN", "starting_structure": "a calculated one from the Materials Project"}, "ground_state": {"method": "r²SCAN", "program": "our DFT code", "energy_above_hull_meV_per_atom": 0, "magnetic_order": "none"}, "run_times": {"this_property": ["Our DFT code, r²SCAN single point with Bader charges (8 atoms, 240 k-points): 58 s on 4 vCPUs (AMD EPYC)."]}}